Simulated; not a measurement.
{"film": "amorphous HfO₂", "guest": "Cr", "charge": "+3", "method": "Plane-wave PAW DFT in our DFT code, at Γ, in fixed periodic cells with one added atom of the guest. Many starts were proposed by a learned potential, and r²SCAN found every structure here, with a cutoff of 330 eV, coarse grids and a held total spin. Energies are single points at those structures, with a free spin and the program's search for lower electronic states, in r²SCAN, r²SCAN+rVV10 and PBEsol at 570 eV, and in HSE06 and DD-PBE0 at 510 eV. (The cutoffs are smooth, and the program's warnings quote their upper ends, 10% higher.) Another method may prefer another site, spin or path than r²SCAN's. DD-PBE0 is PBE0 with 1/ε∞ of exact exchange, here 0.23. A full shell with a wide gap was tested for a magnetic state only in r²SCAN. There is no spin–orbit coupling, and no thermal or zero-point term. A cell's highest filled and lowest empty Kohn–Sham levels are given where they lie at the guest, shifted for its images, which can put them outside the gap.", "cells": "The film is modelled by 6 periodic cells, with no surface, which were chosen from 12 for a low energy and a wide gap. First the learned potential PET-MAD-S 1.6 quenched them from the melt at a median rate of about 70 K/ps, with springs to keep hot anions from pairing. r²SCAN, in an earlier build of our DFT code, then aged each by keeping whichever of over 100 local disturbances lowered it, and r²SCAN+rVV10 relaxed it to zero stress. This record uses 4 of them.", "check_against_measurements": "This film and charge haven't been checked. In the method's main check, which it missed, singly charged ions' barriers in SiO₂ and As₂Se₃ were about a quarter too low. Six looser comparisons were from 56% too low to 31% too high, and four disputed or doubtful measurements were missed by factors of 2 to 9.", "known_errors": "Cells' barriers scatter by a median 21% of their mean. A missed chain leaves a barrier too high, and a missed site too low. Searched twice as hard from another seed, 11 barriers under 2.8 eV moved by a mean of 7% (37% at worst). Higher ones are usually too high: 11 moved by a mean of 12% (39% at worst), mostly downwards. The RPA, at r²SCAN's structures, differed from 113 full shells' barriers by a mean of 4%, and VASP's r²SCAN from 14 barriers by 1%. In cells four times as large, 9 barriers at charge +1 moved by a mean of 1.4%, and 3 other saddles weren't found again. Real films have rarer and deeper traps, and other defects, than a few small cells do.", "film_alone": {"atoms_in_a_cell": {"Hf": 36, "O": 72}, "density_g_per_cm3": 9.71, "r²SCAN_permittivity_at_Γ_as_a_median_of_three_cells": {"static": 19.0, "optical": 4.43}, "gap_at_Γ_eV": {"r²SCAN": 4.46, "r²SCAN+rVV10": 4.43, "PBEsol": 3.91, "HSE06": 5.57, "DD-PBE0": 6.14}}, "definitions": "A cell's barrier is the highest top on the lowest chain of hops found that takes the guest from its lowest site to a site at least 10 Å away, and counts from the lowest site. The search, in r²SCAN, pulled the guest from the low sites in many directions, ran elastic bands between some of them, converged the saddles that mattered, and relaxed to both sides of each. The other methods were run only at the first site and r²SCAN's one or two highest tops, so they can miss their own highest. It's that atom's own barrier, with no field and no other defect. The charge is the whole cell's, and the barrier has no correction for its images. The film's strain energy is that of its atoms as they stand, with the guest taken away, over the untouched film. Its lasting change compares the last site with the first, each emptied and relaxed. Two of the film's atoms count as bonded up to 0.33 Å over their covalent radii's sum, unless both are Si, Ge, B or P and they share two or more N, O or C neighbours. A bond is listed as broken or made only if their distance also changes by over 0.5 Å, and a metal's contacts with metals, Si or Ge aren't listed.", "this_charge's_mean_energy_over_the_stablest_at_mid-gap_eV": {"r²SCAN": 0.0, "HSE06": 0.0}, "methods_spread_percent_of_r²SCAN's": 12, "methods_agree_on_the_cells'_order": true, "rates": {"about": "log₁₀ of the rate a second of such a move, from each method's mean barrier, with an assumed prefactor of 10¹³ a second, no field, and the film and the charge unchanged. An error of 0.2 eV is 1.5 powers of ten at 400 °C.", "100 °C": {"r²SCAN": -41.7, "r²SCAN+rVV10": -41.7, "PBEsol": -36.6, "HSE06": -42.9, "DD-PBE0": -42.8, "r²SCAN's_slowest_and_fastest_cells": [-47.6, -33.7]}, "400 °C": {"r²SCAN": -17.3, "r²SCAN+rVV10": -17.3, "PBEsol": -14.5, "HSE06": -18.0, "DD-PBE0": -17.9, "r²SCAN's_slowest_and_fastest_cells": [-20.6, -12.9]}}, "by_cell": {"cell 1": {"search": "13 paths that a learned potential proposed, 566 pulls and 29 bands met 262 sites and 71 converged saddles, in 23,094 force calls, of which the last 4,983 gained little or nothing. It had gone on from a lower site that was found after it first ended.", "r²SCAN": {"lowest_site": {"film's_bonds_changed": {"broken": {"Hf–O": 6}, "made": {"Hf–O": 5}}, "guest's_Bader_charge_e": 1.78, "cell's_moment_μB": 3.0, "guest's_Hirshfeld_moment_μB": 2.54, "highest_filled_level": {"over_the_film's_valence_edge_eV": 0.55, "share_on_the_guest": 0.64}, "lowest_empty_level": {"share_on_the_guest": 0.4}, "film's_strain_energy_eV": 4.38}, "highest_top": {"distance_from_the_lowest_site_Å": 4.8, "film's_bonds_changed_since_then": {"broken": {"Hf–O": 8}, "made": {"Hf–O": 9}}, "neighbours_Å": "O 1.86, O 1.88, O 1.92, O 2.03, O 2.14", "guest's_Bader_charge_e": 1.68, "cell's_moment_μB": 3.0, "guest's_Hirshfeld_moment_μB": 2.65, "highest_filled_level": {"over_the_film's_valence_edge_eV": -0.16, "share_on_the_guest": 0.6}, "lowest_empty_level": {"over_the_film's_valence_edge_eV": 2.16, "share_on_the_guest": 0.57}, "film's_strain_energy_eV": 7.36}, "hops": [{"top_eV": 1.89, "next_site_eV": 0.59, "guest_moves_Å": 0.2, "film's_largest_move_Å": 3.2}, {"top_eV": 4.17, "next_site_eV": 2.32, "guest_moves_Å": 3.4, "film's_largest_move_Å": 2.3, "lesser_sites_passed": 9}, {"top_eV": 4.27, "top_is": "the highest point of a pull or a band, as no saddle converged", "neighbours_at_the_top_Å": "O 1.86, O 1.88, O 1.92, O 2.03, O 2.14", "next_site_eV": 0.39, "guest_moves_Å": 3.9, "film's_largest_move_Å": 1.8, "lesser_sites_passed": 6}, {"top_eV": 4.04, "neighbours_at_the_top_Å": "O 1.81, O 1.82, O 1.91, O 1.93, O 2.57, Hf 2.58, O 2.63", "next_site_eV": 2.11, "guest_moves_Å": 2.8, "film's_largest_move_Å": 0.7, "lesser_sites_passed": 2}, {"top_eV": 3.3, "neighbours_at_the_top_Å": "O 1.88, O 1.88, O 1.93, O 1.95, O 1.95", "next_site_eV": 2.06, "guest_moves_Å": 1.9, "film's_largest_move_Å": 2.1, "lesser_sites_passed": 1}, {"top_eV": 3.55, "neighbours_at_the_top_Å": "O 1.87, O 1.91, O 1.93, O 1.97, O 2.07", "next_site_eV": 1.44, "neighbours_there_Å": "O 1.88, O 1.93, O 1.93, O 1.95, O 1.95", "guest_moves_Å": 2.7, "film's_largest_move_Å": 1.8, "lesser_sites_passed": 3}], "film's_bonds_changed_at_the_end": {"broken": {"Hf–O": 11}, "made": {"Hf–O": 11}}, "lasting_change_in_the_film_eV": -0.21}}, "cell 3": {"search": "8 paths that a learned potential proposed, 260 pulls and 17 bands met 164 sites and 32 converged saddles, in 11,308 force calls, of which the last 4,964 gained little or nothing.", "r²SCAN": {"lowest_site": {"film's_bonds_changed": {"broken": {"Hf–O": 2}, "made": {"Hf–O": 2}}, "guest's_Bader_charge_e": 1.82, "cell's_moment_μB": 3.0, "guest's_Hirshfeld_moment_μB": 2.6, "highest_filled_level": {"over_the_film's_valence_edge_eV": 0.29, "share_on_the_guest": 0.66}, "lowest_empty_level": {"over_the_film's_valence_edge_eV": 3.54, "share_on_the_guest": 0.47}, "film's_strain_energy_eV": 5.05}, "highest_top": {"distance_from_the_lowest_site_Å": 7.6, "film's_bonds_changed_since_then": {"broken": {"Hf–O": 6}, "made": {"Hf–O": 3}}, "guest's_Bader_charge_e": 1.76, "cell's_moment_μB": 3.0, "guest's_Hirshfeld_moment_μB": 2.61, "highest_filled_level": {"over_the_film's_valence_edge_eV": -0.26, "share_on_the_guest": 0.55}, "lowest_empty_level": {"over_the_film's_valence_edge_eV": 2.15, "share_on_the_guest": 0.69}, "film's_strain_energy_eV": 6.3}, "hops": [{"neighbours_there_Å": "O 1.93, O 2.00, O 2.00, O 2.02, O 2.06, O 2.44", "guest_moves_Å": 3.1, "film's_largest_move_Å": 0.5, "lesser_sites_passed": 1}, {"neighbours_there_Å": "O 1.91, O 1.91, O 1.95, O 1.97, O 2.05, O 2.18", "guest_moves_Å": 2.2, "film's_largest_move_Å": 0.7, "lesser_sites_passed": 2}, {"guest_moves_Å": 2.0, "film's_largest_move_Å": 0.7, "lesser_sites_passed": 1}, {"neighbours_there_Å": "O 1.88, O 1.92, O 1.93, O 1.97, O 2.06", "guest_moves_Å": 3.7, "film's_largest_move_Å": 0.4, "lesser_sites_passed": 5}, {"guest_moves_Å": 1.3, "film's_largest_move_Å": 0.6}, {"neighbours_at_the_top_Å": "O 1.83, O 1.85, O 1.92, O 1.99", "guest_moves_Å": 1.3, "film's_largest_move_Å": 0.8}], "film's_bonds_changed_at_the_end": {"broken": {"Hf–O": 2}, "made": {"Hf–O": 2}}, "lasting_change_in_the_film_eV": 0.0}}, "cell 4": {"search": "21 paths that a learned potential proposed, 697 pulls and 16 bands met 406 sites and 114 converged saddles, in 32,001 force calls, of which the last 9,235 gained little or nothing. It had gone on from a lower site that was found after it first ended.", "r²SCAN": {"lowest_site": {"film's_bonds_changed": {"broken": {"Hf–O": 35}, "made": {"Hf–O": 33}}, "guest's_Bader_charge_e": 1.84, "cell's_moment_μB": 3.0, "guest's_Hirshfeld_moment_μB": 2.63, "highest_filled_level": {"over_the_film's_valence_edge_eV": 0.74, "share_on_the_guest": 0.67}, "lowest_empty_level": {"over_the_film's_valence_edge_eV": 3.76, "share_on_the_guest": 0.45}, "film's_strain_energy_eV": 5.54}, "highest_top": {"distance_from_the_lowest_site_Å": 6.1, "film's_bonds_changed_since_then": {"broken": {"Hf–O": 5}, "made": {"Hf–O": 10}}, "guest's_Bader_charge_e": 1.82, "cell's_moment_μB": 3.0, "guest's_Hirshfeld_moment_μB": 2.69, "highest_filled_level": {"over_the_film's_valence_edge_eV": 0.51, "share_on_the_guest": 0.57}, "lowest_empty_level": {"over_the_film's_valence_edge_eV": 2.4, "share_on_the_guest": 0.7}, "film's_strain_energy_eV": 8.1}, "hops": [{"top_eV": 2.45, "next_site_eV": 1.99, "neighbours_there_Å": "O 1.87, O 1.87, O 1.99, O 2.02, O 2.07", "guest_moves_Å": 2.6, "film's_largest_move_Å": 0.9, "lesser_sites_passed": 2}, {"top_eV": 3.63, "top_is": "the highest point of a pull or a band, as no saddle converged", "neighbours_at_the_top_Å": "O 1.90, O 1.95, O 2.00, O 2.13, O 2.25, O 2.36", "next_site_eV": 3.12, "neighbours_there_Å": "O 1.89, O 1.93, O 1.99, O 2.02, O 2.14, O 2.65", "guest_moves_Å": 2.9, "film's_largest_move_Å": 1.2, "lesser_sites_passed": 1}, {"next_site_eV": 2.95, "guest_moves_Å": 1.0, "film's_largest_move_Å": 1.6, "lesser_sites_passed": 3}, {"top_eV": 4.17, "next_site_eV": 1.59, "neighbours_there_Å": "O 1.92, O 1.93, O 2.01, O 2.03, O 2.07, O 2.16", "guest_moves_Å": 1.1, "film's_largest_move_Å": 1.8, "lesser_sites_passed": 5}, {"top_eV": 3.52, "neighbours_at_the_top_Å": "O 1.86, O 1.87, O 1.90, O 1.90, O 2.54", "guest_moves_Å": 2.3, "film's_largest_move_Å": 1.1, "lesser_sites_passed": 2}, {"top_eV": 4.26, "neighbours_at_the_top_Å": "O 1.81, O 1.93, O 1.97, O 2.00, O 2.46", "next_site_eV": 3.84, "neighbours_there_Å": "O 1.89, O 1.98, O 2.02, O 2.03, O 2.11, O 2.18", "guest_moves_Å": 2.4, "film's_largest_move_Å": 0.9, "lesser_sites_passed": 1}], "film's_bonds_changed_at_the_end": {"broken": {"Hf–O": 14}, "made": {"Hf–O": 17}}, "lasting_change_in_the_film_eV": 0.8}}}, "doubts": ["Some of these results are doubtful; see the notes after them."], "notes_on_the_results": {"doubts": ["The highest top in cell 1 is the highest point of a pull or a band, as no saddle converged, so it's rough, and more often too high than too low."]}, "run_times": ["further relaxations at one charge, in r²SCAN at the searches' cutoff, in our DFT code, 4 runs (109 atoms): 126 to 187 s each on one H100.", "a stretch of the search for hops, in r²SCAN at the searches' cutoff, in our DFT code, 16 runs (109 atoms): 879 to 3,663 s each on one H100.", "searches for saddles and their ends with a learned potential, and not DFT, 12 runs (109 atoms): 322 to 839 s each on one shared H100.", "saddles from proposed paths, in r²SCAN at the searches' cutoff, in our DFT code, 6 runs (109 atoms): 244 to 591 s each on one H100.", "bands that could complete a lower chain, in r²SCAN at the searches' cutoff, in our DFT code, 6 runs (109 atoms): 56 to 139 s each on one H100.", "relaxations of the film with the guest taken out, in r²SCAN at the searches' cutoff, in our DFT code, 6 runs (108 atoms): 231 to 840 s each on 4 vCPUs (AMD EPYC 9755).", "single points in r²SCAN, with the search for lower states, in our DFT code, 17 runs (108 to 109 atoms): 97 to 1,597 s each on 8 vCPUs (AMD EPYC 9755).", "single points in r²SCAN, then r²SCAN+rVV10, then PBEsol, with the search for lower states, in our DFT code, 9 runs (109 atoms): 313 to 527 s each on 8 vCPUs (AMD EPYC 9755).", "single points in HSE06, then DD-PBE0, with the search for lower states, in our DFT code, 9 runs (109 atoms): 30 to 50 s each on one H100."]}